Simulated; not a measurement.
{"title": "On amorphous HfF₄, one Hf atom takes 2 CH₃ in exchange for the surface's halide", "sort": "ligand exchange", "process": "A model of a step in thermal atomic layer etching. Materials and reagents are varied systematically, so this pair needn't be a known or workable etch.", "surface": "amorphous HfF₄. The reacting atom is one of the top Hf atoms, chosen for its low coordination. It starts with 6 F as neighbours, of which 2 F are terminal.", "notation": "Each energy is that of its equation's right side less the left, so it's negative where energy is released. What isn't in square brackets is a gas.", "series": [{"series": "On fluorides and fluorinated surfaces, a metal atom takes 2 CH₃ in exchange for the surface's halide", "what_changes": "the surface", "here": "amorphous HfF₄"}, {"series": "On surfaces of HfF₄, a metal atom takes 2 CH₃ in exchange for the surface's halide", "what_changes": "the face or the site", "here": "amorphous HfF₄"}, {"series": "On amorphous HfF₄, one Hf atom takes 2 of an anionic ligand in exchange for the surface's halide", "what_changes": "the ligand", "here": "CH₃"}, {"series": "On amorphous HfF₄, one Hf atom takes one CH₃ after another", "what_changes": "their number", "here": 2}], "method": {"slab": "The slab is the lowest of 16 melts that were quenched within about 25 ps by the learned potential PET-MAD with D3(BJ). Both its sides were relaxed in r²SCAN+rVV10 before its lowest atoms were held. For this record DFT relaxed all but the 41 held atoms of the slab's 105 (Hf₂₁F₈₄), in a periodic cell of 11.80 by 11.80 Å at 90° (1.39 nm²) that is 30 Å high.", "dft": "Plane-wave PAW DFT in our DFT code, with a cutoff of 570 eV (around which the plane waves fade out), the Γ point alone, Gaussian smearing of 0.02 eV and a dipole correction. Each gas is one molecule in a box, at the same cutoff. Structures were converged on r²SCAN+rVV10's own forces, to 0.03 eV/Å unless a doubt says otherwise, by our optimiser, in which a learned potential only chooses the next point. Each energy is then a single point with a search for lower electronic states, magnetic ones included. The values in HSE06-D3(BJ), rev-vdW-DF2, RPBE and ωB97M-V are such single points on r²SCAN+rVV10's structures, and not those methods' own minima or saddles. RPBE has no dispersion term, so can put a state that dispersion binds, as it does a large adsorbed molecule, far too high.", "search": "Each changed surface was searched with the potential PET-MAD-S 1.6, learned from r²SCAN without spin, with D3(BJ) added, in 144 to 480 relaxations from random starts, short hot dynamics, ligands placed anew and hops of anions. Only forms in which every ligand is whole and bonded to the reacting atom, and no other metal atom has moved by over 1.6 Å, were counted. Those counts include a deeper search, from new starts and with more moves of anions, for the surface with 2 CH₃ on its Hf atom and 2 F fewer and the surface without its Hf atom and 4 F. Molecules' shapes and spins were searched with the learned potential OrbMol-v2. DFT relaxed the lowest one or few of each, and its own lowest is given. A lower form may exist."}, "known_errors": ["This sort missed our check against the temperatures at which chlorosilanes and TiCl₄ begin to etch fluoride powders, which tests only an order. Over 17 cases, the energy of an atom's whole removal from one flat face in r²SCAN+rVV10 put 28 of 38 like pairs (74%) in the measured order, where the mark was 75% and chance gives 50%. Those cases rest on seven slabs, and no other ligand or sort of surface was tested.", "A search with twice the effort and another seed led DFT to a form of one of the changed surfaces over 0.1 eV lower in 11 of 46 repeated cases (by up to 1.33 eV). Those repeats were made without any deeper search. On halides, slabs with 1.5 to 2.1 times the atoms changed 12 cases' energies by 0.076 eV on average (2.1% of their mean size), and by at most 0.22. VASP, on the same structures and where it found the same total moments, changed 26 cases' energies by 0.035 eV on average (1.3% of their mean size), and by at most 0.18. A finer k-mesh changed 24 cases' energies by 0.007 eV on average (0.2% of their mean size), and by at most 0.08.", "With two or more ligands on the atom, one search alone can miss a far lower form. ", "Molecules and crystals passed our check of the changes between like cases, against measured or tabulated enthalpies, which include the vibrations that these energies lack. r²SCAN+rVV10's mean errors, with their shares of the enthalpies' mean size, were 0.17 eV (5%) for 19 sublimations of halides, 0.10 eV (9%) for 13 gaseous dimers and adducts, 0.31 eV (33%) for 9 gas reactions that each exchange two to four F for Cl (half of it from InF₃ alone) and 0.33 eV (35%) for 4 reactions that form gaseous acetylacetonates. In the first two groups its values mostly lie above the enthalpies. On r²SCAN+rVV10's structures the four shares were 4, 8, 50 and 52% in HSE06-D3(BJ); 11, 10, 39 and 46% in rev-vdW-DF2; 43, 42, 41 and 53% in RPBE; 4, 5, 35 and 24% in ωB97M-V.", "Energies are electronic ones, extrapolated to no smearing, with no zero-point, thermal or entropy terms and no spin–orbit coupling. They hold for this slab and coverage, and the slab's size wasn't varied for this case.", "These are differences between minima. No barrier was calculated, nor any decomposition of the ligands, and each gas is the one written molecule, though some would condense or form larger ones."], "doubts": ["An amorphous surface has many unlike sites, and this is one site of one small model."], "values": [{"quantity": "energy to take up the last ligand from its acid", "definition": "[the surface with 1 CH₃ on its Hf atom and 1 F fewer] + CH₄ → [the surface with 2 CH₃ on its Hf atom and 2 F fewer] + HF", "eV": {"r²SCAN+rVV10": 2.47, "HSE06-D3(BJ)": 2.25, "rev-vdW-DF2": 2.33, "RPBE": 2.26, "ωB97M-V": 2.4}, "agreement": "The 4 methods with dispersion agree on the sign, and span 0.22 eV, or 9% of r²SCAN+rVV10's value. RPBE, without dispersion, has the same sign as r²SCAN+rVV10."}, {"quantity": "energy for the atom to leave with its ligands", "definition": "[the surface with 2 CH₃ on its Hf atom and 2 F fewer] → [the surface without its Hf atom and 4 F] + HfF₂(CH₃)₂", "eV": {"r²SCAN+rVV10": 2.86, "HSE06-D3(BJ)": 2.7, "rev-vdW-DF2": 2.17, "ωB97M-V": 2.94}}, {"quantity": "energy for the atom to leave as its plain halide", "definition": "[the starting surface] → [the surface without its Hf atom and 4 F] + HfF₄", "eV": {"r²SCAN+rVV10": 3.0, "HSE06-D3(BJ)": 2.72, "rev-vdW-DF2": 2.23, "ωB97M-V": 3.05}}, {"quantity": "energy of the whole removal from this site", "definition": "[the starting surface] + 2 CH₄ → [the surface without its Hf atom and 4 F] + HfF₂(CH₃)₂ + 2 HF", "eV": {"r²SCAN+rVV10": 7.7, "HSE06-D3(BJ)": 7.17, "rev-vdW-DF2": 6.8, "RPBE": 5.26, "ωB97M-V": 7.61}, "agreement": "The 4 methods with dispersion agree on the sign, and span 0.90 eV, or 12% of r²SCAN+rVV10's value. RPBE, without dispersion, has the same sign as r²SCAN+rVV10."}, {"quantity": "energy to take up the last ligand from another reagent", "definition": "[the surface with 1 CH₃ on its Hf atom and 1 F fewer] + Al(CH₃)₃ → [the surface with 2 CH₃ on its Hf atom and 2 F fewer] + AlF(CH₃)₂", "eV": {"r²SCAN+rVV10": 0.3, "HSE06-D3(BJ)": 0.21, "rev-vdW-DF2": 0.22, "RPBE": 0.2, "ωB97M-V": 0.29}, "agreement": "The 4 methods with dispersion agree on the sign, and span 0.09 eV, or 30% of r²SCAN+rVV10's value. RPBE, without dispersion, has the same sign as r²SCAN+rVV10."}, {"quantity": "energy of the whole removal from this site by that reagent", "definition": "[the starting surface] + 2 Al(CH₃)₃ → [the surface without its Hf atom and 4 F] + HfF₂(CH₃)₂ + 2 AlF(CH₃)₂", "eV": {"r²SCAN+rVV10": 3.36, "HSE06-D3(BJ)": 3.09, "rev-vdW-DF2": 2.59, "RPBE": 1.14, "ωB97M-V": 3.38}, "agreement": "The 4 methods with dispersion agree on the sign, and span 0.79 eV, or 24% of r²SCAN+rVV10's value. RPBE, without dispersion, has the same sign as r²SCAN+rVV10."}], "notes": ["In the search for the surface with 2 CH₃ on its Hf atom and 2 F fewer, the learned potential met a form 1.22 eV below its own lowest, in which a ligand broke up or bonded to another atom than a metal's, and which DFT didn't calculate. That potential is unreliable where electrons pass to such a metal: it put a hydride on ZrF₄ 2.2 eV lower with its H moved to an F, which in r²SCAN+rVV10 is 2.7 eV higher.", "With 2 CH₃, a form with a ligand on a neighbouring atom may lie lower."], "states": {"about": "All of these are r²SCAN+rVV10's, unless a key names another method. An atom's number is its place in the cell, and a bonded neighbour is any atom within about 1.3 times the sum of the covalent radii. A slab's gap and edges are those of the whole thin slab at its k-points, surface states and underside included, so they aren't the material's own. Where a molecule has no bound empty level, its LUMO is a state of its box. The dipole is the whole cell's, and is positive where its positive end is on top. Numbers differ from state to state. Positions are those of the reacting atom, its ligands and their bonded neighbours, or of the atoms around a vacancy, with the vacuum along +z.", "each": [{"state": "the starting surface", "formula": "Hf₂₁F₈₄", "bonded_neighbours_Å": {"Hf101": "F58 1.88, F29 1.88, F81 2.06, F43 2.08, F40 2.08, F64 2.14"}, "bonds_that_tie_it_to_the_surface_Å": {"Hf101": [2.06, 2.08, 2.08, 2.14]}, "bader_charges_e": {"Hf101": 2.89}, "gap_eV": {"r²SCAN+rVV10": 6.51, "HSE06-D3(BJ)": 8.09}, "band_edges_from_the_vacuum_eV": {"r²SCAN+rVV10": {"highest_filled": -10.42, "lowest_empty": -3.9}, "HSE06-D3(BJ)": {"highest_filled": -11.54, "lowest_empty": -3.45}}, "dipole_e_Å": 0.31, "positions_Å": "F29 11.54 6.23 16.30; F40 10.16 8.56 15.70; F43 10.86 7.35 13.63; F58 8.60 5.91 16.45; F64 8.46 6.97 13.86; F81 10.44 4.86 14.20; Hf101 9.96 6.53 15.32"}, {"state": "the surface with 1 CH₃ on its Hf atom and 1 F fewer", "formula": "Hf₂₁CH₃F₈₃", "other_starts_relaxed_by_dft_lie_higher_by_eV": [0.02, 0.04, 0.42], "bonded_neighbours_Å": {"Hf100": "F29 1.88, F58 2.06, F40 2.08, F43 2.12, F64 2.17, C105 2.17"}, "bonds_that_tie_it_to_the_surface_Å": {"Hf100": [2.06, 2.08, 2.12, 2.17]}, "ligands'_bonds_to_metal_atoms_Å": ["CH₃: C105–Hf100 2.17"], "rise_from_its_starting_place_Å": 0.03, "bader_charges_e": {"Hf100": 2.75, "C105": -0.58, "sum over the ligands": -0.5}, "gap_eV": {"r²SCAN+rVV10": 3.88, "HSE06-D3(BJ)": 5.02}, "dipole_e_Å": 0.43}, {"state": "the surface with 2 CH₃ on its Hf atom and 2 F fewer", "formula": "Hf₂₁C₂H₆F₈₂", "other_starts_relaxed_by_dft_lie_higher_by_eV": [0.01, 0.57], "bonded_neighbours_Å": {"Hf99": "F79 2.06, F39 2.07, F42 2.11, F62 2.35, C108 2.16, C104 2.16"}, "bonds_that_tie_it_to_the_surface_Å": {"Hf99": [2.06, 2.07, 2.11, 2.35]}, "ligands'_bonds_to_metal_atoms_Å": ["CH₃: C104–Hf99 2.16", "CH₃: C108–Hf99 2.16"], "rise_from_its_starting_place_Å": 0.09, "bader_charges_e": {"Hf99": 2.61, "C104": -0.57, "C108": -0.56, "sum over the ligands": -1.0}, "gap_eV": {"r²SCAN+rVV10": 3.73, "HSE06-D3(BJ)": 4.85}, "band_edges_from_the_vacuum_eV": {"r²SCAN+rVV10": {"highest_filled": -7.37, "lowest_empty": -3.63}, "HSE06-D3(BJ)": {"highest_filled": -8.02, "lowest_empty": -3.17}}, "dipole_e_Å": 0.5, "positions_Å": "F39 10.26 8.55 15.75; F42 10.75 7.38 13.60; F62 8.31 6.84 13.88; F79 10.45 4.85 14.24; Hf99 10.07 6.51 15.40; C104 11.71 5.99 16.71; H105 11.70 6.61 17.61; H106 11.60 4.95 17.05; H107 12.71 6.07 16.29; C108 8.39 6.11 16.70; H109 7.91 5.14 16.50; H110 8.77 6.08 17.72; H111 7.59 6.86 16.65"}, {"state": "CH₄", "formula": "CH₄", "bonded_neighbours_Å": {"H1": "C2 1.09"}, "bader_charges_e": {"H1": -0.01, "C2": 0.02}}, {"state": "HF", "formula": "HF", "bonded_neighbours_Å": {"H1": "F2 0.92"}, "bader_charges_e": {"H1": 0.72, "F2": -0.72}}, {"state": "the surface without its Hf atom and 4 F", "formula": "Hf₂₀F₈₀", "other_starts_relaxed_by_dft_lie_higher_by_eV": [0.06, 0.06, 0.12, 0.28], "bonded_neighbours_Å": {"F39": "Hf86 2.06, Hf93 2.19", "F60": "Hf91 1.89", "Hf86": "F40 1.87, F39 2.06, F75 2.07, F38 2.09, F29 2.10, F41 2.11, F4 2.19", "Hf85": "F17 2.03, F23 2.03, F69 2.04, F49 2.05, F10 2.07, F77 2.08, F63 2.14", "Hf91": "F60 1.89, F30 1.95, F72 2.06, F28 2.10, F66 2.12, F59 2.15, F26 2.18", "F54": "Hf88 1.89", "F77": "Hf85 2.08, Hf99 2.17", "Hf88": "F34 1.89, F54 1.89, F79 2.11, F19 2.13, F64 2.19, F72 2.19, F8 2.30"}, "gap_eV": {"r²SCAN+rVV10": 6.17, "HSE06-D3(BJ)": 7.77}, "dipole_e_Å": 0.2, "positions_Å": "F39 10.83 -3.71 14.05; F54 17.35 -6.09 15.37; F60 8.37 -4.95 13.74; F77 12.93 -8.37 13.70; Hf85 11.38 -7.84 12.42; Hf86 11.46 -1.85 14.67; Hf88 15.67 -5.58 14.66; Hf91 7.07 -4.49 12.45"}, {"state": "HfF₂(CH₃)₂", "formula": "HfC₂H₆F₂", "bonded_neighbours_Å": {"Hf1": "F2 1.89, F3 1.89, C4 2.18, C8 2.18"}, "bader_charges_e": {"Hf1": 2.5, "C4": -0.55, "C8": -0.55}, "homo_lumo_gap_eV": {"r²SCAN+rVV10": 5.44, "HSE06-D3(BJ)": 6.42}, "positions_Å": "Hf1 7.16 7.90 8.05; F2 6.12 6.64 7.11; F3 6.57 9.69 7.92; C4 7.23 7.33 10.16; H5 6.26 7.44 10.66; H6 7.54 6.29 10.28; H7 7.94 7.96 10.71; C8 9.23 7.78 7.36; H9 9.34 7.98 6.28; H10 9.87 8.50 7.88; H11 9.65 6.79 7.55"}, {"state": "HfF₄", "formula": "HfF₄", "bonded_neighbours_Å": {"Hf1": "F5 1.89, F2 1.89, F4 1.89, F3 1.89"}, "bader_charges_e": {"Hf1": 2.78, "F5": -0.69}}, {"state": "Al(CH₃)₃", "formula": "AlC₃H₉", "bonded_neighbours_Å": {"Al1": "C2 1.95, C10 1.95, C6 1.95"}, "bader_charges_e": {"Al1": 2.35, "C10": -0.75}}, {"state": "AlF(CH₃)₂", "formula": "AlC₂H₆F", "bonded_neighbours_Å": {"Al1": "F2 1.66, C3 1.94, C7 1.94"}, "bader_charges_e": {"Al1": 2.41, "F2": -0.89, "C7": -0.77}}]}, "run_times": ["r²SCAN+rVV10 relaxation in our DFT code, with the learned potential PET-MAD choosing the steps, 19 runs (100 to 111 atoms): 50 to 362 s each on 16 vCPUs (AMD EPYC, Intel Xeon).", "r²SCAN+rVV10 single point in our DFT code, with a search for lower electronic states, 19 runs (100 to 111 atoms): 89 to 973 s each on 16 vCPUs (AMD EPYC, Intel Xeon).", "search for low forms with the learned potential PET-MAD and D3(BJ), 7 runs (100 to 111 atoms): 823 to 3,853 s each on 16 vCPUs (AMD EPYC, Intel Xeon).", "search for low forms with the learned potential PET-MAD and D3(BJ) (105 atoms): 1,984 s on 32 vCPUs (AMD EPYC).", "rev-vdW-DF2 single point in our DFT code, with a search for lower electronic states, 5 runs (100 to 111 atoms): 50 to 240 s each on 16 vCPUs (AMD EPYC, AMD EPYC 9755, Intel Xeon).", "RPBE single point in our DFT code, with a search for lower electronic states, 5 runs (100 to 111 atoms): 32 to 109 s each on 16 vCPUs (AMD EPYC, Intel Xeon).", "HSE06-D3(BJ) single point in our DFT code, with a search for lower electronic states (105 atoms): 20 s on one H200.", "ωB97M-V single point in our DFT code, with a search for lower electronic states (105 atoms): 47 s on one H200.", "HSE06-D3(BJ) single point in our DFT code, with a search for lower electronic states, 4 runs (100 to 111 atoms): 699 to 1,756 s each on 16 vCPUs (Intel Xeon).", "ωB97M-V single point in our DFT code, with a search for lower electronic states, 4 runs (100 to 111 atoms): 2,884 to 4,780 s each on 16 vCPUs (AMD EPYC 9755, Intel Xeon).", "search for a molecule's low forms with the learned potential OrbMol-v2, 6 runs (2 to 13 atoms): 12 to 18 s each on 8 vCPUs (AMD EPYC, Intel Xeon).", "r²SCAN+rVV10 relaxation of a molecule in our DFT code, with the learned potential OrbMol-v2 choosing the steps, 6 runs (2 to 13 atoms): 12 to 43 s each on 16 vCPUs (AMD EPYC).", "r²SCAN+rVV10 single point of a molecule in our DFT code, with a search for lower electronic states, 6 runs (2 to 13 atoms): 32 to 62 s each on 8 vCPUs (AMD EPYC).", "rev-vdW-DF2 single point of a molecule in our DFT code, with a search for lower electronic states, 6 runs (2 to 13 atoms): 18 to 36 s each on 8 vCPUs (AMD EPYC).", "RPBE single point of a molecule in our DFT code, with a search for lower electronic states, 6 runs (2 to 13 atoms): 9 to 50 s each on 8 vCPUs (AMD EPYC).", "HSE06-D3(BJ) single point of a molecule in our DFT code, with a search for lower electronic states, 4 runs (2 to 13 atoms): 19 to 41 s each on 8 vCPUs (AMD EPYC).", "ωB97M-V single point of a molecule in our DFT code, with a search for lower electronic states, 2 runs (2 to 5 atoms): 66 to 72 s each on 8 vCPUs (AMD EPYC).", "HSE06-D3(BJ) single point of a molecule in our DFT code, with a search for lower electronic states, 2 runs (5 to 11 atoms): 11 to 14 s each on one H200.", "ωB97M-V single point of a molecule in our DFT code, with a search for lower electronic states, 3 runs (10 to 13 atoms): 19 to 22 s each on one H200.", "ωB97M-V single point of a molecule in our DFT code, with a search for lower electronic states (5 atoms): 17 s on one H100.", "a run of our DFT code that needed more memory, 2 runs (10 to 13 atoms): 31 to 49 s each on 8 vCPUs (AMD EPYC)."]}